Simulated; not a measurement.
{"formula": "Cs2LiGdBr6", "space_group": "Fm-3m", "property": "magnetocrystalline anisotropy and orbital moments", "method": {"name": "r²SCAN with spin–orbit coupling, by second variation with a local stand-in for r²SCAN's exchange–correlation kernel in the spins' response", "program": "dft", "known_error": "We haven't tested its orbital moments against measurements."}, "notes": ["These values belong to the calculated collinear order, which may well not be the real one, and another order would have others.", "The crystal and its order are cubic, so to second order in the coupling no direction is favoured. The fourth-order constant that is left isn't calculated.", "Orbital moments are means over a site's atoms, within atomic spheres, in second variation, and positive where parallel to the atom's spin.", "The finest k-mesh has 27 points, with 183 empty bands and a smearing of 0.05 eV.", "The remaining notes are on the crystal's structure and ground state.", "The gap of a halide in r²SCAN+rVV10 is typically 25 to 35% too narrow, by our tests.", "r²SCAN+rVV10 can choose the wrong magnetic order, or give one to a crystal that really has none."], "caution": "The crystal's structure or ground state is in some doubt; see the notes after the results.", "structure": {"cell": {"a": 11.004}, "sites": [["Cs", "8c", 0.25, 0.25, 0.25], ["Li", "4a", 0, 0, 0], ["Gd", "4b", 0.5, 0.5, 0.5], ["Br", "24e", 0.2457, 0, 0]], "relaxed_in": "r²SCAN+rVV10", "starting_structure": "a calculated one from the Open Quantum Materials Database"}, "values": {"anisotropy_constant_MJ_per_m3": null, "spin_magnetisation_T": 0.24, "orbital_moments_μB": {"spins along a": {"Gd": 0.016}}}, "ground_state": {"method": "r²SCAN+rVV10", "program": "dft", "energy_above_hull_meV_per_atom": 0, "magnetic_order": "ferromagnetic", "kind_of_order_is_decided_in_this_method": false}, "notes_on_the_results": {"notes": ["Spin–orbit coupling is added to the collinear state by second variation. In r²SCAN the spin moments within atomic spheres are Gd 6.96 μB. Without spin–orbit coupling, and on a rough k-mesh, the gap is about 3.4 eV.", "The remaining notes are on the crystal's structure and ground state.", "The magnetic order is undecided, since the lowest states are too close to rank with confidence. The spins lie 7.8 Å or more apart and hardly couple, so they would be paramagnetic at all but the lowest temperatures."]}, "run_times": {"this_property": ["r²SCAN single point with force-theorem magnetic anisotropy (10 atoms, 3×3×3 k-mesh, spin-polarised): 43 s on 4 vCPUs (Intel Xeon)."]}}